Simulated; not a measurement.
{"formula": "CdS", "space_group": "F-43m", "property": "relaxed structure and ground state", "method": {"name": "vdW-DF-cx", "program": "VASP 6.6.1", "in_general": "The crystal is relaxed with density functional theory in VASP, a plane-wave PAW code, using vdW-DF-cx, a nonlocal van der Waals functional, with spin. DFT starts from a learned potential's guess (PET-MAD or PET-OMat) where that lies near the starting structure, and from the starting structure too where the guess goes far. A few collinear magnetic orders are tried wherever a moment survives, and the relaxation keeps the starting symmetry unless such an order lowers it. All this is at 0 K, for perfectly ordered crystals, without zero-point energy, spin–orbit coupling or a Hubbard U. VASP gives the energies, forces and stresses, and our own optimiser moves the atoms and the cell, with the stress corrected for the finite cutoff."}, "values": {"volume_Å3_per_atom": 24.94, "density_g_per_cm3": 4.81, "formation_energy_eV_per_atom": -0.623, "band_gap_eV": 1.03, "least_direct_gap_eV": 1.03, "magnetic_order": "none"}, "structure": {"cell": {"a": 5.843}, "sites": [["Cd", "4a", 0, 0, 0], ["S", "4c", 0.25, 0.25, 0.25]], "relaxed_in": "vdW-DF-cx", "starting_structure": "a measured one from the Crystallography Open Database", "before_relaxation": {"space_group": "F-43m", "cell": {"a": 5.81}, "sites": [["Cd", "4a", 0, 0, 0], ["S", "4c", 0.25, 0.25, 0.25]]}}, "measured": ["Measured at an unlisted temperature: a = 5.810 Å (Angewandte Chemie (German Edition) 46, 538, 1933; COD 1011251). Cells that old were often given in kX units, and so may be 0.2% too short. The relaxed volume is 1.7% larger."], "notes_on_the_results": {"notes": ["Relaxed CdS: space group F-43m, 2 atoms in the primitive cell, 24.94 Å³ per atom, 4.81 g/cm³", "Neighbours: Cd has 4 S at 2.53 Å [CdS₄ tetrahedron]. S has 4 Cd at 2.53 Å.", "Formation energy: −0.623 eV per atom, from hcp Cd (space group P6_3/mmc) and orthorhombic S₈ (space group Fddd).", "Magnetism: no moments survive from a start with parallel spins.", "Band gap (vdW-DF-cx): 1.03 eV, direct, at Γ."]}, "run_times": {"this_calculation": ["VASP, vdW-DF-cx single point, 2 runs (2 atoms): 10 s (7×7×7 k-mesh) and 15 s (5×5×5 k-mesh, spin-polarised, light settings) on 16 vCPUs.", "The learned potential PET-OMat, finite-difference Hessian to precondition DFT's relaxation (2 atoms): 8 s on 4 vCPUs (AMD EPYC).", "VASP, vdW-DF-cx relaxation (2 atoms, 6×6×6 k-mesh, 3 steps): 24 s on 16 vCPUs (AMD EPYC).", "VASP, vdW-DF-cx single point with band energies (2 atoms, 6×6×6 k-mesh, bands at 47 k-points): 16 s on 16 vCPUs (Intel Xeon).", "Together these used 18 vCPU-minutes."]}}